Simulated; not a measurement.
{"material": "amorphous Dy₀.₉Al₀.₁O₀.₉₁N₀.₃₉ on GaN", "family": "amorphous insulators on GaN and silicon carbide", "design": {"channel": "GaN", "host": "Dy", "guest": "Al", "share": 0.1, "nitrogen": 0.3}, "what": "one periodic stack of amorphous Dy₀.₉Al₀.₁O₀.₉₁N₀.₃₉ and GaN(0001), with two interfaces", "formula": "Al5Dy42Ga120H18N141O48", "method": "Quenched from the melt with the learned potential PET-MAD, and partly relaxed in r²SCAN (our DFT code) with the channel's inner planes held. The barriers use this stack's line-up, HSE06 edges for the channel, and dielectric-dependent PBE0 edges for the vibrating glass. The channel is two mirrored halves, whose backs are capped with hydrogen and face each other across a gap.", "check_against_measurements": {"summary": "Barriers for holes were compared with 18 photoemission values from three groups, mostly of simple oxides on GaN. A change of insulator within one group's values was 0.63 eV off, against 1.03 eV for predicting no change, but among the metal oxides alone it was hardly better than predicting no change. Barriers for electrons failed the same check (1.6 eV off, no better than no change), and oxynitrides, the interface's own dipole and the other properties are unchecked.", "properties": {"barrier for holes": {"bar": "missed, with an error in a change of 0.63 eV, where 0.5 was allowed and predicting no change gives 1.03", "least_change_taken_as_resolved": "0.65 eV"}}, "failed": {"barrier for electrons": "an error in a change of 1.63 eV, against a bar of 0.50 and 1.60 for predicting no change"}}, "known_limit": "Against 12 measured cases on GaN and SiC, ten of this method's conduction edges were within about 0.8 eV, as often high as low. MgO's was about 3 eV too low, and that of an oxide of Al and Ti 1.5 eV too high. So a change in the barrier for electrons between insulators was no better than predicting none. Where our DFT code holds a lanthanide's 4f shell in the core, it uses pslibrary's PAW files with an added f projector. That projector was set by agreement with VASP, so a repeat in VASP isn't wholly independent.", "caveats": ["The learned potential treated Dy as Y. DFT has Dy with its 4f shell in the core, so the edges leave out any 4f levels.", "By our own rule, a cell is partly crystallised if its cations' strongest Bragg peak is over half a perfect crystal's. Glassy ones have 0.15 to 0.4 of it, and some lie between.", "The hybrid's gaps of these glasses can miss those of real films by about 2 eV either way. Silica's is 9.9 eV against a measured 8.9 (Afanas'ev and Stesmans, 2000), and MgO's barriers on GaN are 2.3 eV for holes and 0.1 for electrons, against a measured 1.2 and 2.8 (Supardan and colleagues, 2019)."], "quench_ps": 13.8, "partly_crystallised": false, "strongest_bragg_peak_of_the_cations": 0.253, "barriers_ev": {"electrons": 1.129, "holes": -0.786}, "r2scan_gap_at_one_k_point_ev": 1.13, "largest_force_left_ev_angstrom": 0.097, "structure_from_learned_potential": {"lattice_angstrom": [[9.567, 5.524, 0.0], [-9.567, 5.524, 0.0], [0.0, 0.0, 48.426]], "sites_fractional": [["Ga", 0.0025, 0.5129, 0.5792], ["Ga", 0.167, 0.8383, 0.5692], ["Ga", 0.0012, 0.9863, 0.5827], ["Ga", 0.1456, 0.3184, 0.5804], ["Ga", 0.3319, 0.6655, 0.5818], ["Ga", 0.3398, 0.1812, 0.5803], ["Ga", 0.5006, 0.5002, 0.5721], ["Ga", 0.6712, 0.8504, 0.5808], ["Ga", 0.4908, 0.9934, 0.5821], ["Ga", 0.6745, 0.3232, 0.5839], ["Ga", 0.8222, 0.6556, 0.5799], ["Ga", 0.859, 0.1769, 0.5794], ["N", 0.1736, 0.6723, 0.5651], ["N", 0.3353, 0.0106, 0.5659], ["N", 0.1647, 0.1621, 0.5671], ["N", 0.3255, 0.4918, 0.5685], ["N", 0.4966, 0.831, 0.5674], ["N", 0.5122, 0.3371, 0.5662], ["N", 0.6641, 0.6751, 0.5665], ["N", 0.8443, 0.0029, 0.5665], ["N", 0.67, 0.1552, 0.5683], ["N", 0.8284, 0.4943, 0.5665], ["N", 0.9903, 0.8202, 0.5645], ["N", 0.0031, 0.349, 0.5637], ["Ga", 0.167, 0.6642, 0.5246], ["Ga", 0.3371, 0.0043, 0.5248], ["Ga", 0.1659, 0.1655, 0.5265], ["Ga", 0.3298, 0.4986, 0.5258], ["Ga", 0.4998, 0.8334, 0.5266], ["Ga", 0.5025, 0.332, 0.5254], ["Ga", 0.6686, 0.6701, 0.5253], ["Ga", 0.8351, 0.0008, 0.5262], ["Ga", 0.6678, 0.1654, 0.5272], ["Ga", 0.8322, 0.4983, 0.5263], ["Ga", 0.9961, 0.8324, 0.5244], ["Ga", 0.9997, 0.3348, 0.5247], ["N", 0.0, 0.5, 0.5125], ["N", 0.1667, 0.8333, 0.5125], ["N", 0.0, 0.0, 0.5125], ["N", 0.1667, 0.3333, 0.5125], ["N", 0.3333, 0.6667, 0.5125], ["N", 0.3333, 0.1667, 0.5125], ["N", 0.5, 0.5, 0.5125], ["N", 0.6667, 0.8333, 0.5125], ["N", 0.5, 0.0, 0.5125], ["N", 0.6667, 0.3333, 0.5125], ["N", 0.8333, 0.6667, 0.5125], ["N", 0.8333, 0.1667, 0.5125], ["Ga", 0.0, 0.5, 0.4721], ["Ga", 0.1667, 0.8333, 0.4721], ["Ga", 0.0, 0.0, 0.4721], ["Ga", 0.1667, 0.3333, 0.4721], ["Ga", 0.3333, 0.6667, 0.4721], ["Ga", 0.3333, 0.1667, 0.4721], ["Ga", 0.5, 0.5, 0.4721], ["Ga", 0.6667, 0.8333, 0.4721], ["Ga", 0.5, 0.0, 0.4721], ["Ga", 0.6667, 0.3333, 0.4721], ["Ga", 0.8333, 0.6667, 0.4721], ["Ga", 0.8333, 0.1667, 0.4721], ["N", 0.1667, 0.6667, 0.4589], ["N", 0.3333, 1.0, 0.4589], ["N", 0.1667, 0.1667, 0.4589], ["N", 0.3333, 0.5, 0.4589], ["N", 0.5, 0.8333, 0.4589], ["N", 0.5, 0.3333, 0.4589], ["N", 0.6667, 0.6667, 0.4589], ["N", 0.8333, 1.0, 0.4589], ["N", 0.6667, 0.1667, 0.4589], ["N", 0.8333, 0.5, 0.4589], ["N", 0.0, 0.8333, 0.4589], ["N", 1.0, 0.3333, 0.4589], ["Ga", 0.1667, 0.6667, 0.4185], ["Ga", 0.3333, 1.0, 0.4185], ["Ga", 0.1667, 0.1667, 0.4185], ["Ga", 0.3333, 0.5, 0.4185], ["Ga", 0.5, 0.8333, 0.4185], ["Ga", 0.5, 0.3333, 0.4185], ["Ga", 0.6667, 0.6667, 0.4185], ["Ga", 0.8333, 1.0, 0.4185], ["Ga", 0.6667, 0.1667, 0.4185], ["Ga", 0.8333, 0.5, 0.4185], ["Ga", 0.0, 0.8333, 0.4185], ["Ga", 1.0, 0.3333, 0.4185], ["N", 0.0, 0.5, 0.4053], ["N", 0.1667, 0.8333, 0.4053], ["N", 0.0, 0.0, 0.4053], ["N", 0.1667, 0.3333, 0.4053], ["N", 0.3333, 0.6667, 0.4053], ["N", 0.3333, 0.1667, 0.4053], ["N", 0.5, 0.5, 0.4053], ["N", 0.6667, 0.8333, 0.4053], ["N", 0.5, 0.0, 0.4053], ["N", 0.6667, 0.3333, 0.4053], ["N", 0.8333, 0.6667, 0.4053], ["N", 0.8333, 0.1667, 0.4053], ["Ga", 0.0, 0.5, 0.3649], ["Ga", 0.1667, 0.8333, 0.3649], ["Ga", 0.0, 0.0, 0.3649], ["Ga", 0.1667, 0.3333, 0.3649], ["Ga", 0.3333, 0.6667, 0.3649], ["Ga", 0.3333, 0.1667, 0.3649], ["Ga", 0.5, 0.5, 0.3649], ["Ga", 0.6667, 0.8333, 0.3649], ["Ga", 0.5, 0.0, 0.3649], ["Ga", 0.6667, 0.3333, 0.3649], ["Ga", 0.8333, 0.6667, 0.3649], ["Ga", 0.8333, 0.1667, 0.3649], ["N", 0.1667, 0.6667, 0.3516], ["N", 0.3333, 1.0, 0.3516], ["N", 0.1667, 0.1667, 0.3516], ["N", 0.3333, 0.5, 0.3516], ["N", 0.5, 0.8333, 0.3516], ["N", 0.5, 0.3333, 0.3516], ["N", 0.6667, 0.6667, 0.3516], ["N", 0.8333, 1.0, 0.3516], ["N", 0.6667, 0.1667, 0.3516], ["N", 0.8333, 0.5, 0.3516], ["N", 0.0, 0.8333, 0.3516], ["N", 1.0, 0.3333, 0.3516], ["H", 0.3333, 1.0, 0.3306], ["H", 0.1667, 0.1667, 0.3306], ["H", 0.3333, 0.5, 0.3306], ["H", 0.5, 0.8333, 0.3306], ["H", 0.6667, 0.6667, 0.3306], ["H", 0.6667, 0.1667, 0.3306], ["H", 0.8333, 0.5, 0.3306], ["H", 0.0, 0.8333, 0.3306], ["H", 1.0, 0.3333, 0.3306], ["Ga", 0.0057, 0.5036, 0.0003], ["Ga", 0.1645, 0.8411, 0.9973], ["Ga", 0.9969, 0.0012, 0.0016], ["Ga", 0.1718, 0.3341, 0.9942], ["Ga", 0.3351, 0.6735, 0.9968], ["Ga", 0.3473, 0.1695, 0.9989], ["Ga", 0.5013, 0.5014, 0.0074], ["Ga", 0.6707, 0.8309, 0.9994], ["Ga", 0.5063, 0.0, 0.9986], ["Ga", 0.6759, 0.3385, 0.003], ["Ga", 0.8326, 0.6605, 0.0029], ["Ga", 0.8349, 0.1685, 0.0005], ["N", 0.1711, 0.6749, 0.0116], ["N", 0.3378, 0.9999, 0.012], ["N", 0.175, 0.1697, 0.0108], ["N", 0.3328, 0.5027, 0.0111], ["N", 0.5026, 0.8318, 0.012], ["N", 0.5045, 0.3358, 0.0141], ["N", 0.6681, 0.666, 0.0148], ["N", 0.8316, 0.0006, 0.0142], ["N", 0.6676, 0.1669, 0.014], ["N", 0.8415, 0.5011, 0.0158], ["N", 0.998, 0.8337, 0.0135], ["N", 0.0086, 0.3354, 0.0118], ["Ga", 0.1675, 0.6686, 0.0526], ["Ga", 0.3338, 0.9992, 0.0528], ["Ga", 0.1683, 0.1681, 0.0525], ["Ga", 0.3302, 0.5003, 0.0533], ["Ga", 0.5, 0.8331, 0.0527], ["Ga", 0.5001, 0.3317, 0.0549], ["Ga", 0.6684, 0.6686, 0.0551], ["Ga", 0.8329, 0.0001, 0.054], ["Ga", 0.6666, 0.1655, 0.0539], ["Ga", 0.835, 0.5001, 0.055], ["Ga", 0.001, 0.8338, 0.0537], ["Ga", 0.0014, 0.3336, 0.0527], ["N", 0.0, 0.5, 0.0668], ["N", 0.1667, 0.8333, 0.0668], ["N", 0.0, 0.0, 0.0668], ["N", 0.1667, 0.3333, 0.0668], ["N", 0.3333, 0.6667, 0.0668], ["N", 0.3333, 0.1667, 0.0668], ["N", 0.5, 0.5, 0.0668], ["N", 0.6667, 0.8333, 0.0668], ["N", 0.5, 0.0, 0.0668], ["N", 0.6667, 0.3333, 0.0668], ["N", 0.8333, 0.6667, 0.0668], ["N", 0.8333, 0.1667, 0.0668], ["Ga", 0.0, 0.5, 0.1073], ["Ga", 0.1667, 0.8333, 0.1073], ["Ga", 0.0, 0.0, 0.1073], ["Ga", 0.1667, 0.3333, 0.1073], ["Ga", 0.3333, 0.6667, 0.1073], ["Ga", 0.3333, 0.1667, 0.1073], ["Ga", 0.5, 0.5, 0.1073], ["Ga", 0.6667, 0.8333, 0.1073], ["Ga", 0.5, 0.0, 0.1073], ["Ga", 0.6667, 0.3333, 0.1073], ["Ga", 0.8333, 0.6667, 0.1073], ["Ga", 0.8333, 0.1667, 0.1073], ["N", 0.1667, 0.6667, 0.1205], ["N", 0.3333, 1.0, 0.1205], ["N", 0.1667, 0.1667, 0.1205], ["N", 0.3333, 0.5, 0.1205], ["N", 0.5, 0.8333, 0.1205], ["N", 0.5, 0.3333, 0.1205], ["N", 0.6667, 0.6667, 0.1205], ["N", 0.8333, 1.0, 0.1205], ["N", 0.6667, 0.1667, 0.1205], ["N", 0.8333, 0.5, 0.1205], ["N", 0.0, 0.8333, 0.1205], ["N", 1.0, 0.3333, 0.1205], ["Ga", 0.1667, 0.6667, 0.1609], ["Ga", 0.3333, 1.0, 0.1609], ["Ga", 0.1667, 0.1667, 0.1609], ["Ga", 0.3333, 0.5, 0.1609], ["Ga", 0.5, 0.8333, 0.1609], ["Ga", 0.5, 0.3333, 0.1609], ["Ga", 0.6667, 0.6667, 0.1609], ["Ga", 0.8333, 1.0, 0.1609], ["Ga", 0.6667, 0.1667, 0.1609], ["Ga", 0.8333, 0.5, 0.1609], ["Ga", 0.0, 0.8333, 0.1609], ["Ga", 1.0, 0.3333, 0.1609], ["N", 0.0, 0.5, 0.1741], ["N", 0.1667, 0.8333, 0.1741], ["N", 0.0, 0.0, 0.1741], ["N", 0.1667, 0.3333, 0.1741], ["N", 0.3333, 0.6667, 0.1741], ["N", 0.3333, 0.1667, 0.1741], ["N", 0.5, 0.5, 0.1741], ["N", 0.6667, 0.8333, 0.1741], ["N", 0.5, 0.0, 0.1741], ["N", 0.6667, 0.3333, 0.1741], ["N", 0.8333, 0.6667, 0.1741], ["N", 0.8333, 0.1667, 0.1741], ["Ga", 0.0, 0.5, 0.2145], ["Ga", 0.1667, 0.8333, 0.2145], ["Ga", 0.0, 0.0, 0.2145], ["Ga", 0.1667, 0.3333, 0.2145], ["Ga", 0.3333, 0.6667, 0.2145], ["Ga", 0.3333, 0.1667, 0.2145], ["Ga", 0.5, 0.5, 0.2145], ["Ga", 0.6667, 0.8333, 0.2145], ["Ga", 0.5, 0.0, 0.2145], ["Ga", 0.6667, 0.3333, 0.2145], ["Ga", 0.8333, 0.6667, 0.2145], ["Ga", 0.8333, 0.1667, 0.2145], ["N", 0.1667, 0.6667, 0.2277], ["N", 0.3333, 1.0, 0.2277], ["N", 0.1667, 0.1667, 0.2277], ["N", 0.3333, 0.5, 0.2277], ["N", 0.5, 0.8333, 0.2277], ["N", 0.5, 0.3333, 0.2277], ["N", 0.6667, 0.6667, 0.2277], ["N", 0.8333, 1.0, 0.2277], ["N", 0.6667, 0.1667, 0.2277], ["N", 0.8333, 0.5, 0.2277], ["N", 0.0, 0.8333, 0.2277], ["N", 1.0, 0.3333, 0.2277], ["H", 0.3333, 1.0, 0.2488], ["H", 0.1667, 0.1667, 0.2488], ["H", 0.3333, 0.5, 0.2488], ["H", 0.5, 0.8333, 0.2488], ["H", 0.6667, 0.6667, 0.2488], ["H", 0.6667, 0.1667, 0.2488], ["H", 0.8333, 0.5, 0.2488], ["H", 0.0, 0.8333, 0.2488], ["H", 1.0, 0.3333, 0.2488], ["O", 0.7012, 0.8716, 0.7293], ["Dy", 0.4859, 0.1363, 0.6467], ["Dy", 0.7029, 0.749, 0.8702], ["Dy", 0.8326, 0.6144, 0.8222], ["Dy", 0.156, 0.8215, 0.6344], ["O", 0.024, 0.572, 0.6163], ["O", 0.512, 0.7147, 0.7743], ["O", 0.4906, 0.1176, 0.8359], ["Dy", 0.2294, 0.7127, 0.713], ["O", 0.7425, 0.6375, 0.7348], ["O", 0.6922, 0.9036, 0.6185], ["Dy", 0.8055, 0.1327, 0.7659], ["Dy", 0.2384, 0.6334, 0.8642], ["N", 0.7145, 0.7873, 0.8209], ["Dy", 0.4493, 0.15, 0.7442], ["Al", 0.9307, 0.0185, 0.8954], ["Dy", 0.7977, 0.7974, 0.6402], ["N", 0.8796, 0.3511, 0.7802], ["O", 0.2732, 0.3821, 0.6548], ["Dy", 0.5708, 0.1943, 0.9392], ["O", 0.7425, 0.0638, 0.8094], ["O", 0.3225, 0.6741, 0.958], ["O", 0.7998, 0.3718, 0.9198], ["O", 0.9836, 0.0039, 0.9636], ["N", 0.8478, 0.6662, 0.8668], ["Dy", 0.6058, 0.6884, 0.7001], ["N", 0.9344, 0.3662, 0.6643], ["O", 0.7822, 0.8609, 0.9096], ["N", 0.1233, 0.9668, 0.8219], ["O", 0.8379, 0.8413, 0.6839], ["N", 0.2476, 0.8228, 0.8848], ["Dy", 0.0922, 0.5207, 0.7957], ["N", 0.6859, 0.2854, 0.6219], ["Dy", 0.1134, 0.8543, 0.7704], ["O", 0.6737, 0.9785, 0.8631], ["N", 0.703, 0.529, 0.6758], ["O", 0.3677, 0.9642, 0.7173], ["O", 0.2696, 0.4721, 0.7947], ["Dy", 0.4672, 0.614, 0.8188], ["Dy", 0.5819, 0.9748, 0.7105], ["Dy", 0.9838, 0.3281, 0.935], ["O", 0.9119, 0.9965, 0.7701], ["Dy", 0.7994, 0.1642, 0.6425], ["Dy", 0.9059, 0.5055, 0.8824], ["Dy", 0.4264, 0.868, 0.7826], ["N", 0.6052, 0.0412, 0.6657], ["N", 0.4644, 0.4789, 0.7197], ["O", 0.3389, 0.0252, 0.7806], ["Dy", 0.7823, 0.4779, 0.7598], ["O", 0.787, 0.2872, 0.8622], ["N", 0.4453, 0.8096, 0.8276], ["Dy", 0.3369, 0.1378, 0.8151], ["Dy", 0.0703, 0.8627, 0.8673], ["O", 0.45, 0.2829, 0.6783], ["O", 0.6371, 0.3293, 0.7272], ["Dy", 0.4855, 0.8146, 0.6474], ["N", 0.0167, 0.9291, 0.6189], ["N", 0.1556, 0.5253, 0.906], ["O", 0.4623, 0.6089, 0.865], ["O", 0.2577, 0.0243, 0.6531], ["Dy", 0.9524, 0.3708, 0.7097], ["Dy", 0.2664, 0.3224, 0.7001], ["Al", 0.6412, 0.9112, 0.8289], ["Dy", 0.7339, 0.7702, 0.7669], ["N", 0.1883, 0.3357, 0.954], ["N", 0.2192, 0.7157, 0.7646], ["O", 0.1771, 0.4567, 0.7186], ["O", 0.4097, 0.9454, 0.6176], ["O", 0.3697, 0.2473, 0.6167], ["N", 0.0393, 0.572, 0.8381], ["Dy", 0.7174, 0.2647, 0.8196], ["Dy", 0.2072, 0.9947, 0.6968], ["O", 0.6875, 0.8128, 0.9623], ["O", 0.0418, 0.8779, 0.7285], ["N", 0.0166, 0.2445, 0.6133], ["N", 0.8892, 0.1482, 0.9055], ["O", 0.5838, 0.0472, 0.7561], ["Dy", 0.5015, 0.4513, 0.6453], ["Dy", 0.9265, 0.9984, 0.7175], ["O", 0.5678, 0.6694, 0.6523], ["O", 0.9271, 0.9666, 0.8614], ["O", 0.9976, 0.5111, 0.9619], ["O", 0.8537, 0.1527, 0.7209], ["Dy", 0.7023, 0.983, 0.9383], ["N", 0.4366, 0.7554, 0.6956], ["Dy", 0.8323, 0.4828, 0.6444], ["O", 0.0903, 0.1138, 0.6835], ["Dy", 0.9359, 0.9921, 0.8172], ["O", 0.8099, 0.6262, 0.9657], ["O", 0.0735, 0.9982, 0.9073], ["O", 0.5324, 0.0087, 0.9606], ["Al", 0.8433, 0.5027, 0.9474], ["O", 0.6942, 0.3608, 0.9659], ["Dy", 0.8971, 0.8074, 0.941], ["Dy", 0.3479, 0.5408, 0.7512], ["Dy", 0.1787, 0.1249, 0.9444], ["O", 0.3833, 0.1842, 0.96], ["Dy", 0.1549, 0.145, 0.6391], ["O", 0.7593, 0.6091, 0.6163], ["N", 0.109, 0.75, 0.6768], ["O", 0.8283, 0.1669, 0.9627], ["O", 0.598, 0.0798, 0.9034], ["Al", 0.7571, 0.1446, 0.8831], ["Dy", 0.4584, 0.9652, 0.8669], ["Dy", 0.3237, 0.5274, 0.9301], ["O", 0.2737, 0.1648, 0.7287], ["Al", 0.5789, 0.4119, 0.7033], ["O", 0.9012, 0.7022, 0.7816], ["Dy", 0.1729, 0.7232, 0.9311], ["Dy", 0.9026, 0.6831, 0.7024], ["N", 0.6545, 0.4195, 0.803], ["Dy", 0.1312, 0.4573, 0.6396], ["O", 0.9584, 0.5526, 0.7265], ["O", 0.3117, 0.6514, 0.6197], ["O", 0.9507, 0.6488, 0.9211], ["O", 0.1434, 0.8659, 0.9596]]}, "structure_after_r2scan": {"lattice_angstrom": [[9.567, 5.524, 0.0], [-9.567, 5.524, 0.0], [0.0, 0.0, 48.426]], "sites_fractional": [["Ga", 0.9993, 0.5114, 0.5795], ["Ga", 0.1674, 0.839, 0.5708], ["Ga", 0.9963, 0.9837, 0.5829], ["Ga", 0.1431, 0.3175, 0.5808], ["Ga", 0.3283, 0.6637, 0.5819], ["Ga", 0.3369, 0.1802, 0.5806], ["Ga", 0.5, 0.5004, 0.5727], ["Ga", 0.6687, 0.8495, 0.581], ["Ga", 0.4889, 0.9929, 0.5824], ["Ga", 0.6713, 0.3221, 0.5845], ["Ga", 0.8222, 0.656, 0.5806], ["Ga", 0.858, 0.1764, 0.5802], ["N", 0.1707, 0.6716, 0.5652], ["N", 0.3345, 0.011, 0.5659], ["N", 0.1619, 0.1609, 0.5672], ["N", 0.3245, 0.4913, 0.5684], ["N", 0.4941, 0.83, 0.5674], ["N", 0.5093, 0.3364, 0.5664], ["N", 0.664, 0.6751, 0.5668], ["N", 0.8413, 0.0023, 0.5665], ["N", 0.6687, 0.1551, 0.5686], ["N", 0.8257, 0.4936, 0.5666], ["N", 0.9905, 0.8199, 0.5647], ["N", 0.0014, 0.3485, 0.5638], ["Ga", 0.1667, 0.6648, 0.525], ["Ga", 0.3365, 0.004, 0.5252], ["Ga", 0.1655, 0.1653, 0.5268], ["Ga", 0.3296, 0.4984, 0.5262], ["Ga", 0.4995, 0.8333, 0.5269], ["Ga", 0.5024, 0.3319, 0.5258], ["Ga", 0.6685, 0.6702, 0.5257], ["Ga", 0.8349, 0.0009, 0.5265], ["Ga", 0.6677, 0.1652, 0.5276], ["Ga", 0.8317, 0.4982, 0.5266], ["Ga", 0.9965, 0.8321, 0.5249], ["Ga", 0.9995, 0.3349, 0.5249], ["N", 0.0, 0.5, 0.5125], ["N", 0.1667, 0.8333, 0.5125], ["N", 0.0, 0.0, 0.5125], ["N", 0.1667, 0.3333, 0.5125], ["N", 0.3333, 0.6667, 0.5125], ["N", 0.3333, 0.1667, 0.5125], ["N", 0.5, 0.5, 0.5125], ["N", 0.6667, 0.8333, 0.5125], ["N", 0.5, 0.0, 0.5125], ["N", 0.6667, 0.3333, 0.5125], ["N", 0.8333, 0.6667, 0.5125], ["N", 0.8333, 0.1667, 0.5125], ["Ga", 0.0, 0.5, 0.4721], ["Ga", 0.1667, 0.8333, 0.4721], ["Ga", 0.0, 0.0, 0.4721], ["Ga", 0.1667, 0.3333, 0.4721], ["Ga", 0.3333, 0.6667, 0.4721], ["Ga", 0.3333, 0.1667, 0.4721], ["Ga", 0.5, 0.5, 0.4721], ["Ga", 0.6667, 0.8333, 0.4721], ["Ga", 0.5, 0.0, 0.4721], ["Ga", 0.6667, 0.3333, 0.4721], ["Ga", 0.8333, 0.6667, 0.4721], ["Ga", 0.8333, 0.1667, 0.4721], ["N", 0.1667, 0.6667, 0.4589], ["N", 0.3333, 1.0, 0.4589], ["N", 0.1667, 0.1667, 0.4589], ["N", 0.3333, 0.5, 0.4589], ["N", 0.5, 0.8333, 0.4589], ["N", 0.5, 0.3333, 0.4589], ["N", 0.6667, 0.6667, 0.4589], ["N", 0.8333, 1.0, 0.4589], ["N", 0.6667, 0.1667, 0.4589], ["N", 0.8333, 0.5, 0.4589], ["N", 0.0, 0.8333, 0.4589], ["N", 1.0, 0.3333, 0.4589], ["Ga", 0.1667, 0.6667, 0.4185], ["Ga", 0.3333, 1.0, 0.4185], ["Ga", 0.1667, 0.1667, 0.4185], ["Ga", 0.3333, 0.5, 0.4185], ["Ga", 0.5, 0.8333, 0.4185], ["Ga", 0.5, 0.3333, 0.4185], ["Ga", 0.6667, 0.6667, 0.4185], ["Ga", 0.8333, 1.0, 0.4185], ["Ga", 0.6667, 0.1667, 0.4185], ["Ga", 0.8333, 0.5, 0.4185], ["Ga", 0.0, 0.8333, 0.4185], ["Ga", 1.0, 0.3333, 0.4185], ["N", 0.0, 0.5, 0.4053], ["N", 0.1667, 0.8333, 0.4053], ["N", 0.0, 0.0, 0.4053], ["N", 0.1667, 0.3333, 0.4053], ["N", 0.3333, 0.6667, 0.4053], ["N", 0.3333, 0.1667, 0.4053], ["N", 0.5, 0.5, 0.4053], ["N", 0.6667, 0.8333, 0.4053], ["N", 0.5, 0.0, 0.4053], ["N", 0.6667, 0.3333, 0.4053], ["N", 0.8333, 0.6667, 0.4053], ["N", 0.8333, 0.1667, 0.4053], ["Ga", 0.0, 0.5, 0.3649], ["Ga", 0.1667, 0.8333, 0.3649], ["Ga", 0.0, 0.0, 0.3649], ["Ga", 0.1667, 0.3333, 0.3649], ["Ga", 0.3333, 0.6667, 0.3649], ["Ga", 0.3333, 0.1667, 0.3649], ["Ga", 0.5, 0.5, 0.3649], ["Ga", 0.6667, 0.8333, 0.3649], ["Ga", 0.5, 0.0, 0.3649], ["Ga", 0.6667, 0.3333, 0.3649], ["Ga", 0.8333, 0.6667, 0.3649], ["Ga", 0.8333, 0.1667, 0.3649], ["N", 0.1667, 0.6667, 0.3516], ["N", 0.3333, 1.0, 0.3516], ["N", 0.1667, 0.1667, 0.3516], ["N", 0.3333, 0.5, 0.3516], ["N", 0.5, 0.8333, 0.3516], ["N", 0.5, 0.3333, 0.3516], ["N", 0.6667, 0.6667, 0.3516], ["N", 0.8333, 1.0, 0.3516], ["N", 0.6667, 0.1667, 0.3516], ["N", 0.8333, 0.5, 0.3516], ["N", 0.0, 0.8333, 0.3516], ["N", 1.0, 0.3333, 0.3516], ["H", 0.3333, 1.0, 0.3306], ["H", 0.1667, 0.1667, 0.3306], ["H", 0.3333, 0.5, 0.3306], ["H", 0.5, 0.8333, 0.3306], ["H", 0.6667, 0.6667, 0.3306], ["H", 0.6667, 0.1667, 0.3306], ["H", 0.8333, 0.5, 0.3306], ["H", 0.0, 0.8333, 0.3306], ["H", 1.0, 0.3333, 0.3306], ["Ga", 0.0029, 0.5016, 0.9998], ["Ga", 0.1626, 0.8387, 0.9968], ["Ga", 0.9956, 0.9993, 0.0016], ["Ga", 0.169, 0.3323, 0.9933], ["Ga", 0.3331, 0.6719, 0.9957], ["Ga", 0.3428, 0.1677, 0.9986], ["Ga", 0.5006, 0.5009, 0.0068], ["Ga", 0.6695, 0.8308, 0.9996], ["Ga", 0.504, 0.9997, 0.999], ["Ga", 0.6731, 0.3371, 0.003], ["Ga", 0.8309, 0.6596, 0.0026], ["Ga", 0.833, 0.1669, 0.0002], ["N", 0.1693, 0.6727, 0.0114], ["N", 0.3352, 0.9991, 0.012], ["N", 0.1725, 0.1688, 0.0109], ["N", 0.3315, 0.5017, 0.0106], ["N", 0.5003, 0.8306, 0.0119], ["N", 0.5015, 0.3342, 0.014], ["N", 0.6669, 0.6656, 0.0149], ["N", 0.831, 0.0002, 0.0143], ["N", 0.6667, 0.1665, 0.0142], ["N", 0.8395, 0.4999, 0.0156], ["N", 0.9968, 0.8321, 0.0136], ["N", 0.0064, 0.3343, 0.0117], ["Ga", 0.1673, 0.6684, 0.0522], ["Ga", 0.3333, 0.9991, 0.0526], ["Ga", 0.1681, 0.1682, 0.0522], ["Ga", 0.3297, 0.5002, 0.0528], ["Ga", 0.4995, 0.8327, 0.0525], ["Ga", 0.4996, 0.3316, 0.0546], ["Ga", 0.6682, 0.6685, 0.0549], ["Ga", 0.8328, 0.0002, 0.0538], ["Ga", 0.6666, 0.1655, 0.0538], ["Ga", 0.835, 0.5001, 0.0547], ["Ga", 0.0008, 0.8336, 0.0535], ["Ga", 0.0012, 0.3334, 0.0524], ["N", 0.0, 0.5, 0.0668], ["N", 0.1667, 0.8333, 0.0668], ["N", 0.0, 0.0, 0.0668], ["N", 0.1667, 0.3333, 0.0668], ["N", 0.3333, 0.6667, 0.0668], ["N", 0.3333, 0.1667, 0.0668], ["N", 0.5, 0.5, 0.0668], ["N", 0.6667, 0.8333, 0.0668], ["N", 0.5, 0.0, 0.0668], ["N", 0.6667, 0.3333, 0.0668], ["N", 0.8333, 0.6667, 0.0668], ["N", 0.8333, 0.1667, 0.0668], ["Ga", 0.0, 0.5, 0.1073], ["Ga", 0.1667, 0.8333, 0.1073], ["Ga", 0.0, 0.0, 0.1073], ["Ga", 0.1667, 0.3333, 0.1073], ["Ga", 0.3333, 0.6667, 0.1073], ["Ga", 0.3333, 0.1667, 0.1073], ["Ga", 0.5, 0.5, 0.1073], ["Ga", 0.6667, 0.8333, 0.1073], ["Ga", 0.5, 0.0, 0.1073], ["Ga", 0.6667, 0.3333, 0.1073], ["Ga", 0.8333, 0.6667, 0.1073], ["Ga", 0.8333, 0.1667, 0.1073], ["N", 0.1667, 0.6667, 0.1205], ["N", 0.3333, 1.0, 0.1205], ["N", 0.1667, 0.1667, 0.1205], ["N", 0.3333, 0.5, 0.1205], ["N", 0.5, 0.8333, 0.1205], ["N", 0.5, 0.3333, 0.1205], ["N", 0.6667, 0.6667, 0.1205], ["N", 0.8333, 1.0, 0.1205], ["N", 0.6667, 0.1667, 0.1205], ["N", 0.8333, 0.5, 0.1205], ["N", 0.0, 0.8333, 0.1205], ["N", 1.0, 0.3333, 0.1205], ["Ga", 0.1667, 0.6667, 0.1609], ["Ga", 0.3333, 1.0, 0.1609], ["Ga", 0.1667, 0.1667, 0.1609], ["Ga", 0.3333, 0.5, 0.1609], ["Ga", 0.5, 0.8333, 0.1609], ["Ga", 0.5, 0.3333, 0.1609], ["Ga", 0.6667, 0.6667, 0.1609], ["Ga", 0.8333, 1.0, 0.1609], ["Ga", 0.6667, 0.1667, 0.1609], ["Ga", 0.8333, 0.5, 0.1609], ["Ga", 0.0, 0.8333, 0.1609], ["Ga", 1.0, 0.3333, 0.1609], ["N", 0.0, 0.5, 0.1741], ["N", 0.1667, 0.8333, 0.1741], ["N", 0.0, 0.0, 0.1741], ["N", 0.1667, 0.3333, 0.1741], ["N", 0.3333, 0.6667, 0.1741], ["N", 0.3333, 0.1667, 0.1741], ["N", 0.5, 0.5, 0.1741], ["N", 0.6667, 0.8333, 0.1741], ["N", 0.5, 0.0, 0.1741], ["N", 0.6667, 0.3333, 0.1741], ["N", 0.8333, 0.6667, 0.1741], ["N", 0.8333, 0.1667, 0.1741], ["Ga", 0.0, 0.5, 0.2145], ["Ga", 0.1667, 0.8333, 0.2145], ["Ga", 0.0, 0.0, 0.2145], ["Ga", 0.1667, 0.3333, 0.2145], ["Ga", 0.3333, 0.6667, 0.2145], ["Ga", 0.3333, 0.1667, 0.2145], ["Ga", 0.5, 0.5, 0.2145], ["Ga", 0.6667, 0.8333, 0.2145], ["Ga", 0.5, 0.0, 0.2145], ["Ga", 0.6667, 0.3333, 0.2145], ["Ga", 0.8333, 0.6667, 0.2145], ["Ga", 0.8333, 0.1667, 0.2145], ["N", 0.1667, 0.6667, 0.2277], ["N", 0.3333, 1.0, 0.2277], ["N", 0.1667, 0.1667, 0.2277], ["N", 0.3333, 0.5, 0.2277], ["N", 0.5, 0.8333, 0.2277], ["N", 0.5, 0.3333, 0.2277], ["N", 0.6667, 0.6667, 0.2277], ["N", 0.8333, 1.0, 0.2277], ["N", 0.6667, 0.1667, 0.2277], ["N", 0.8333, 0.5, 0.2277], ["N", 0.0, 0.8333, 0.2277], ["N", 1.0, 0.3333, 0.2277], ["H", 0.3333, 1.0, 0.2488], ["H", 0.1667, 0.1667, 0.2488], ["H", 0.3333, 0.5, 0.2488], ["H", 0.5, 0.8333, 0.2488], ["H", 0.6667, 0.6667, 0.2488], ["H", 0.6667, 0.1667, 0.2488], ["H", 0.8333, 0.5, 0.2488], ["H", 0.0, 0.8333, 0.2488], ["H", 1.0, 0.3333, 0.2488], ["O", 0.6728, 0.8562, 0.7295], ["Dy", 0.4711, 0.1285, 0.6472], ["Dy", 0.682, 0.7344, 0.8703], ["Dy", 0.8093, 0.5941, 0.8224], ["Dy", 0.136, 0.8092, 0.6343], ["O", 0.0143, 0.5643, 0.6165], ["O", 0.4849, 0.6974, 0.7759], ["O", 0.4517, 0.1022, 0.8377], ["Dy", 0.2057, 0.6982, 0.7116], ["O", 0.7134, 0.6188, 0.7354], ["O", 0.6844, 0.9002, 0.6186], ["Dy", 0.771, 0.1148, 0.7659], ["Dy", 0.2169, 0.6234, 0.8629], ["N", 0.6874, 0.7716, 0.8215], ["Dy", 0.4167, 0.1287, 0.7432], ["Al", 0.9118, 0.0072, 0.8944], ["Dy", 0.7845, 0.7915, 0.641], ["N", 0.8478, 0.3317, 0.782], ["O", 0.257, 0.3724, 0.6554], ["Dy", 0.5611, 0.1902, 0.9389], ["O", 0.6645, 0.0299, 0.8061], ["O", 0.3174, 0.6688, 0.9571], ["O", 0.787, 0.3627, 0.9202], ["O", 0.9843, 0.9981, 0.9638], ["N", 0.8237, 0.6497, 0.8672], ["Dy", 0.5793, 0.6761, 0.6999], ["N", 0.9204, 0.3578, 0.6645], ["O", 0.7649, 0.8523, 0.9096], ["N", 0.0958, 0.9391, 0.8216], ["O", 0.8131, 0.8259, 0.6851], ["N", 0.2236, 0.806, 0.8845], ["Dy", 0.0637, 0.5012, 0.7959], ["N", 0.6752, 0.2794, 0.6225], ["Dy", 0.0891, 0.8289, 0.7697], ["O", 0.6538, 0.9696, 0.862], ["N", 0.6781, 0.5101, 0.6765], ["O", 0.3367, 0.946, 0.7158], ["O", 0.2408, 0.4548, 0.7957], ["Dy", 0.4408, 0.5939, 0.8198], ["Dy", 0.5553, 0.9603, 0.7098], ["Dy", 0.9725, 0.3217, 0.9335], ["O", 0.8774, 0.9816, 0.7708], ["Dy", 0.7851, 0.159, 0.6424], ["Dy", 0.8847, 0.492, 0.8816], ["Dy", 0.4077, 0.856, 0.7836], ["N", 0.5927, 0.0357, 0.6659], ["N", 0.4365, 0.4679, 0.7201], ["O", 0.3124, 0.0059, 0.7804], ["Dy", 0.7508, 0.4603, 0.7605], ["O", 0.759, 0.2739, 0.862], ["N", 0.412, 0.7834, 0.8301], ["Dy", 0.3044, 0.1182, 0.8142], ["Dy", 0.0465, 0.8448, 0.8667], ["O", 0.4229, 0.269, 0.6795], ["O", 0.6051, 0.3138, 0.7286], ["Dy", 0.4741, 0.8084, 0.6464], ["N", 0.0029, 0.924, 0.6192], ["N", 0.141, 0.5144, 0.9059], ["O", 0.4431, 0.5898, 0.8667], ["O", 0.2423, 0.0119, 0.653], ["Dy", 0.928, 0.3573, 0.7101], ["Dy", 0.2398, 0.3094, 0.7007], ["Al", 0.6085, 0.8897, 0.829], ["Dy", 0.7049, 0.7539, 0.7669], ["N", 0.1797, 0.3305, 0.9531], ["N", 0.2004, 0.6948, 0.7641], ["O", 0.1511, 0.4452, 0.7183], ["O", 0.4039, 0.9421, 0.6173], ["O", 0.3618, 0.2408, 0.6172], ["N", 0.015, 0.5581, 0.8382], ["Dy", 0.6794, 0.2427, 0.8198], ["Dy", 0.1759, 0.978, 0.6961], ["O", 0.688, 0.8144, 0.9627], ["O", 0.0143, 0.8603, 0.7291], ["N", 0.01, 0.2417, 0.6132], ["N", 0.8714, 0.1385, 0.9044], ["O", 0.5514, 0.0298, 0.7541], ["Dy", 0.483, 0.4395, 0.6467], ["Dy", 0.9015, 0.9852, 0.7181], ["O", 0.5544, 0.6616, 0.6517], ["O", 0.9059, 0.9509, 0.8609], ["O", 0.9879, 0.5036, 0.9617], ["O", 0.8308, 0.1402, 0.7216], ["Dy", 0.6918, 0.9789, 0.938], ["N", 0.4113, 0.7439, 0.6937], ["Dy", 0.8208, 0.4778, 0.6453], ["O", 0.0648, 0.0985, 0.6825], ["Dy", 0.9115, 0.9635, 0.8165], ["O", 0.8026, 0.622, 0.9658], ["O", 0.0545, 0.9869, 0.9069], ["O", 0.53, 0.011, 0.9613], ["Al", 0.8342, 0.4972, 0.9471], ["O", 0.6851, 0.3563, 0.966], ["Dy", 0.8857, 0.8025, 0.9402], ["Dy", 0.3172, 0.5288, 0.7523], ["Dy", 0.1703, 0.1209, 0.9426], ["O", 0.3731, 0.1791, 0.9599], ["Dy", 0.1438, 0.1382, 0.6394], ["O", 0.7608, 0.6099, 0.6169], ["N", 0.0757, 0.7336, 0.6758], ["O", 0.8254, 0.1605, 0.9627], ["O", 0.5795, 0.0666, 0.9037], ["Al", 0.7355, 0.1318, 0.8823], ["Dy", 0.4353, 0.9513, 0.8672], ["Dy", 0.3126, 0.5217, 0.9278], ["O", 0.2388, 0.1451, 0.7287], ["Al", 0.5514, 0.3987, 0.7045], ["O", 0.8746, 0.6881, 0.7821], ["Dy", 0.1581, 0.7124, 0.9299], ["Dy", 0.8733, 0.6661, 0.7035], ["N", 0.6267, 0.4038, 0.804], ["Dy", 0.118, 0.4491, 0.6399], ["O", 0.9293, 0.5362, 0.7279], ["O", 0.3018, 0.6433, 0.6194], ["O", 0.9361, 0.6393, 0.9209], ["O", 0.1386, 0.8568, 0.9596]]}, "definitions": "The barrier for holes is the channel's valence edge less the insulator's, and that for electrons is the insulator's conduction edge less the channel's. By our own rule, the glass's valence edge passes over one filled level for every 20 anions, which in oxides usually puts it 0.2 to 0.7 eV under the highest, and with nitrogen can put it further. Its conduction edge passes over up to as many empty levels that are spread over fewer than ten atoms.", "run_times": ["r²SCAN and HSE06 on the channel's crystal in our DFT code (4 atoms): 11 s on 16 vCPUs (Intel Xeon).", "melt, quench and vibrations of the glass with PET-MAD, 6 runs (99 atoms): 1,153 to 1,555 s each on 4 vCPUs (AMD EPYC).", "r²SCAN relaxation of the glass in our DFT code, 6 runs (99 atoms): 160 to 822 s each on 16 vCPUs (Intel Xeon).", "levels of the glass in our DFT code, once with HSE06 and twice with dielectric-dependent PBE0, 6 runs (99 atoms): 350 to 639 s each on 16 vCPUs (Intel Xeon).", "melt and quench of the insulator on the channel with PET-MAD, 10 runs (284 atoms): 993 to 1,616 s each on 16 vCPUs (AMD EPYC, Intel Xeon).", "r²SCAN relaxation of the stack in our DFT code, 10 runs (374 atoms): 540 to 2,486 s each on 16 vCPUs (Intel Xeon)."]}